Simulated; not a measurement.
{"material": "Au₃In on AlSb(001)", "family": "metallic compounds on III–V and II–VI semiconductors", "design": {"semiconductor": "AlSb", "face": "(001)", "contact": "Au3In"}, "name": "Au₃In on AlSb(001)", "semiconductor": "AlSb", "semiconductor_face": "(001)", "contact": "Au3In", "contact_structure": "relaxed from COD 1510500", "contact_space_group": "Pmmn", "spin": "none, so any magnetic order is left out", "terminating_element": null, "segregated_element": null, "method": "Periodic cells of alternating semiconductor and contact, each with two interfaces and its own orientation of the contact, which takes the strain. The learned potential PET-MAD chose each cell's endings and arrangement. Our DFT code then relaxed all but the semiconductor's middle in r²SCAN (PAW, 480 eV). A barrier joins r²SCAN's Fermi level to the bulk's HSE06 band edges through the electrostatic potential in that middle, with spin–orbit coupling in the valence edge. It and the interface energy are means of the cell's two interfaces. The interface energy is against the bulk semiconductor and the strained contact, whose strain energy is the learned potential's, at the chemical potentials given, which are in the middle of any range that is left free, and against the pure element for any added atoms. That with no reservoir has each cell at the potentials that favour it least, of those that the two crystals allow. A relaxation has settled once its forces are under 0.12 eV/Å and the next step promises under 0.03 eV, or once they are under 0.35 eV/Å and two steps have gained under 0.03 eV.", "check_against_measurements": {"summary": "This method failed its comparison with measurements on such contacts. Against 47 published barriers of cleanly laid contacts on III–V crystals, nearly all pure metals and two on an antimony-covered face, it was 0.30 eV off (root mean square), and 0.19 eV too low on average. The difference between two contacts on one crystal was 0.22 eV off, which is worse than the 0.17 eV of predicting none, though the difference between two semiconductors under one metal did beat that. These compounds, the ordered alloys and interface energies are unchecked. So these values are this method's, and aren't known to be a real contact's.", "properties": {}}, "notes": ["every interface is clean and at 0 K; the search lets the outer 3 to 4 Å of each crystal mix, which for a reactive metal can take up most or all of the contact, as that may be only 11 Å thick", "the search is short and can miss the lowest arrangement, and the barriers have no image lowering or band bending", "the k-mesh is shifted to leave out the zone's centre, so states at a band's very edge aren't sampled; a negative barrier means that the Fermi level lies in the band, and its size is rough", "VASP supplied the band edges' small steps from the k-mesh to the true extrema, and the spin–orbit shift"], "caution": "Some of these results are doubtful; see the notes after them.", "electron_barrier_eV": 1.12, "hole_barrier_eV": 0.45, "hse06_band_gap_eV": 1.57, "interface_energy_J_per_m2": 0.24, "interface_energy_with_no_reservoir_J_per_m2": 0.39, "values_are": "means over the cells", "cells_without_a_result": 0, "barrier_standard_error_eV": 0.07, "barrier_standard_error_is": "from the 0.14 eV by which such a contact's cells usually scatter", "chemical_potentials_against_the_elements_eV": {"Al": -0.27, "Sb": -0.27, "Au": -0.1, "In": -0.29}, "cells": [{"contact_face": "(110)", "contact_strains_percent": [2.8, -6.0], "area_angstrom2": 114.6, "formula": "Al50Au59In18Sb42", "electron_barrier_eV": 1.19, "hole_barrier_eV": 0.38, "interface_energy_J_per_m2": 0.15, "k_mesh": [4, 2, 1], "largest_force_eV_per_angstrom": 0.054, "relaxation_settled": true, "thickest_mixed_layer_angstrom": 4.1, "contact_atoms": 77, "contact_atoms_over_3.6_angstrom_from_the_semiconductors": 32, "structure_from_the_learned_potential": {"lattice_angstrom": [[8.74, 0.0, 0.0], [0.0, 13.11, 0.0], [-0.057, -4.687, 36.33]], "species": ["Au", "Au", "Au", "Au", "Al", "Au", "Al", "Al", "In", "In", "In", "Au", "Au", "Au", "Au", "Au", "Al", "Au", "Au", "Au", "In", "Al", "Al", "Al", "Au", "Au", "Au", "In", "Au", "In", "Sb", "Sb", "Sb", "Sb", "Sb", "Sb", "Al", "Al", "Al", "Al", "Al", "Al", "Sb", "Sb", "Sb", "Sb", "Sb", "Sb", "Al", "Al", "Al", "Al", "Al", "Al", "Sb", "Sb", "Sb", "Sb", "Sb", "Sb", "Al", "Al", "Al", "Al", "Al", "Al", "Sb", "Sb", "Sb", "Sb", "Sb", "Sb", "Al", "Al", "Al", "Al", "Al", "Al", "Sb", "Sb", "Sb", "Sb", "Sb", "Sb", "Al", "Al", "Al", "Al", "Al", "Al", "Sb", "Sb", "Sb", "Sb", "Sb", "Sb", "Al", "Al", "Al", "Al", "Al", "Al", "Sb", "Sb", "Sb", "Sb", "Sb", "Sb", "Al", "Al", "Al", "Al", "Al", "Al", "Au", "Au", "Au", "Au", "Au", "Au", "Al", "Au", "Au", "Au", "Au", "Au", "Au", "In", "In", "In", "In", "In", "In", "Au", "Au", "Au", "Au", "Au", "Au", "Au", "Au", "Au", "Au", "Au", "Au", "Au", "Au", "Au", "Au", "Au", "Au", "In", "In", "In", "In", "In", "In", "Au", "Au", "Au", "Au", "Au", "Au", "Au", "Au", "Au", "Au", "Au", "Au"], "cartesian_positions_angstrom": [[4.381, 7.589, -16.452], [4.696, 12.919, -16.2], [1.97, 4.061, -15.796], [8.216, 8.183, -15.591], [8.554, 5.508, -15.503], [1.833, 11.967, -15.329], [5.875, 9.642, -15.479], [2.425, 1.407, -15.395], [6.969, 1.3, -15.182], [2.174, 8.917, -14.773], [5.667, 4.322, -14.243], [6.221, 11.899, -14.125], [5.967, 7.391, -14.142], [3.383, 6.021, -14.275], [0.444, 2.444, -13.889], [4.466, 1.771, -13.815], [3.695, 12.443, -13.58], [0.07, 10.213, -13.412], [4.4, 9.84, -13.295], [8.136, 5.087, -13.037], [0.393, 12.974, -13.024], [1.903, 4.397, -13.085], [8.325, 7.763, -12.915], [4.008, 7.505, -12.306], [2.473, 11.149, -11.744], [2.59, 2.348, -11.743], [1.607, 6.622, -11.743], [6.682, 10.802, -11.676], [6.328, 6.65, -11.506], [5.654, 2.155, -11.466], [2.155, 8.878, -10.214], [2.291, 0.165, -10.12], [2.204, 4.446, -10.082], [6.538, 4.435, -10.056], [6.612, 13.07, -9.975], [6.517, 8.707, -9.845], [0.009, 4.307, -8.548], [0.111, 0.031, -8.531], [4.376, 4.415, -8.495], [0.068, 8.72, -8.481], [4.404, 13.081, -8.478], [4.238, 8.75, -8.485], [4.368, 2.195, -6.973], [4.357, 6.574, -6.942], [4.353, 10.919, -6.934], [0.006, 2.174, -6.948], [0.015, 6.508, -6.981], [0.018, 10.939, -6.98], [6.555, 10.925, -5.408], [6.555, 2.185, -5.408], [6.555, 6.555, -5.408], [2.185, 10.925, -5.408], [2.185, 2.185, -5.408], [2.185, 6.555, -5.408], [6.555, 0.0, -3.863], [6.555, 4.37, -3.863], [6.555, 8.74, -3.863], [2.185, 0.0, -3.863], [2.185, 4.37, -3.863], [2.185, 8.74, -3.863], [0.0, 8.74, -2.318], [0.0, 13.11, -2.318], [0.0, 4.37, -2.318], [4.37, 8.74, -2.318], [4.37, 13.11, -2.318], [4.37, 4.37, -2.318], [0.0, 10.925, -0.772], [0.0, 2.185, -0.772], [0.0, 6.555, -0.772], [4.37, 10.925, -0.772], [4.37, 2.185, -0.772], [4.37, 6.555, -0.772], [2.185, 6.555, 0.772], [2.185, 10.925, 0.772], [2.185, 2.185, 0.772], [6.555, 6.555, 0.772], [6.555, 10.925, 0.772], [6.555, 2.185, 0.772], [2.185, 8.74, 2.318], [2.185, 0.0, 2.318], [2.185, 4.37, 2.318], [6.555, 8.74, 2.318], [6.555, 0.0, 2.318], [6.555, 4.37, 2.318], [4.37, 4.37, 3.863], [4.37, 8.74, 3.863], [4.37, 13.11, 3.863], [0.0, 4.37, 3.863], [0.0, 8.74, 3.863], [0.0, 13.11, 3.863], [4.37, 6.555, 5.408], [4.37, 10.925, 5.408], [4.37, 2.185, 5.408], [0.0, 6.555, 5.408], [0.0, 10.925, 5.408], [0.0, 2.185, 5.408], [6.55, 2.223, 6.97], [6.564, 6.534, 6.944], [6.543, 10.931, 6.966], [2.169, 2.211, 6.991], [2.202, 6.455, 6.96], [2.183, 10.926, 6.92], [2.43, 8.708, 8.36], [1.947, 13.081, 8.466], [6.712, 8.711, 8.477], [6.323, 0.028, 8.48], [6.625, 4.403, 8.555], [2.252, 4.347, 8.652], [0.257, 8.636, 9.906], [4.074, 0.051, 10.036], [8.474, 0.013, 10.044], [4.58, 8.598, 10.101], [0.036, 4.572, 10.198], [4.504, 4.531, 10.194], [4.261, 10.9, 11.143], [8.321, 2.254, 11.179], [0.379, 10.854, 11.194], [3.987, 2.221, 11.312], [0.422, 6.735, 11.502], [4.362, 6.635, 11.622], [6.664, 10.98, 11.724], [2.326, 8.817, 11.685], [2.903, 13.037, 12.441], [5.425, 4.144, 12.652], [7.804, 13.022, 12.618], [5.788, 8.884, 12.864], [-0.033, 4.356, 12.886], [2.704, 4.998, 13.251], [8.693, 9.209, 13.456], [5.557, 1.229, 13.459], [6.783, 6.395, 13.476], [1.07, 1.77, 13.603], [3.339, 10.458, 13.799], [6.017, 11.43, 14.291], [1.111, 11.97, 14.345], [3.566, 7.607, 14.316], [3.481, 2.669, 14.714], [0.759, 6.679, 14.535], [6.983, 3.279, 14.87], [3.866, 12.967, 15.426], [6.918, 8.512, 15.579], [0.949, 3.992, 15.666], [4.796, 5.187, 15.419], [7.769, 0.591, 15.458], [1.557, 9.166, 15.762], [1.65, 1.304, 16.589], [4.479, 9.858, 16.299], [7.509, 5.792, 16.332], [5.458, 1.942, 16.816], [8.133, 10.973, 16.316], [2.522, 6.459, 16.788], [8.04, 2.655, 17.685], [2.105, 11.55, 17.283], [5.142, 7.214, 17.466], [3.225, 3.681, 17.406], [5.853, 12.197, 17.426], [0.048, 7.809, 17.908], [6.039, 4.542, 18.3], [8.568, 12.975, 18.37], [2.641, 8.971, 18.382], [3.618, 0.465, 18.509], [6.531, 9.568, 18.317], [0.837, 4.951, 18.492], [6.273, 0.898, 19.634], [0.297, 10.316, 19.426], [3.605, 5.681, 19.529], [7.898, 6.391, 20.156], [1.584, 2.173, 19.568], [4.448, 11.183, 19.808]]}, "structure_relaxed_in_r2scan": {"lattice_angstrom": [[8.74, 0.0, 0.0], [0.0, 13.11, 0.0], [-0.129, -4.59, 36.332]], "species": ["Au", "Au", "Au", "Au", "Al", "Au", "Al", "Al", "In", "In", "In", "Au", "Au", "Au", "Au", "Au", "Al", "Au", "Au", "Au", "In", "Al", "Al", "Al", "Au", "Au", "Au", "In", "Au", "In", "Sb", "Sb", "Sb", "Sb", "Sb", "Sb", "Al", "Al", "Al", "Al", "Al", "Al", "Sb", "Sb", "Sb", "Sb", "Sb", "Sb", "Al", "Al", "Al", "Al", "Al", "Al", "Sb", "Sb", "Sb", "Sb", "Sb", "Sb", "Al", "Al", "Al", "Al", "Al", "Al", "Sb", "Sb", "Sb", "Sb", "Sb", "Sb", "Al", "Al", "Al", "Al", "Al", "Al", "Sb", "Sb", "Sb", "Sb", "Sb", "Sb", "Al", "Al", "Al", "Al", "Al", "Al", "Sb", "Sb", "Sb", "Sb", "Sb", "Sb", "Al", "Al", "Al", "Al", "Al", "Al", "Sb", "Sb", "Sb", "Sb", "Sb", "Sb", "Al", "Al", "Al", "Al", "Al", "Al", "Au", "Au", "Au", "Au", "Au", "Au", "Al", "Au", "Au", "Au", "Au", "Au", "Au", "In", "In", "In", "In", "In", "In", "Au", "Au", "Au", "Au", "Au", "Au", "Au", "Au", "Au", "Au", "Au", "Au", "Au", "Au", "Au", "Au", "Au", "Au", "In", "In", "In", "In", "In", "In", "Au", "Au", "Au", "Au", "Au", "Au", "Au", "Au", "Au", "Au", "Au", "Au"], "cartesian_positions_angstrom": [[4.36, 7.474, -16.407], [4.616, 12.821, -16.145], [1.984, 3.923, -15.622], [8.244, 8.084, -15.494], [8.499, 5.386, -15.491], [1.898, 11.915, -15.177], [5.912, 9.474, -15.423], [2.55, 1.323, -15.481], [6.87, 1.161, -15.252], [2.18, 8.854, -14.592], [5.394, 4.392, -14.249], [6.254, 11.769, -14.18], [5.966, 7.252, -14.094], [3.15, 6.108, -14.231], [-0.148, 2.538, -13.65], [4.234, 1.914, -13.59], [3.833, 12.507, -13.47], [0.093, 10.328, -13.368], [4.488, 9.786, -13.215], [8.024, 5.205, -13.021], [0.627, 13.096, -12.981], [1.718, 4.35, -13.054], [8.388, 7.866, -12.822], [4.07, 7.465, -12.243], [2.639, 11.11, -11.695], [2.028, 2.225, -11.718], [1.672, 6.623, -11.716], [6.767, 10.876, -11.632], [6.417, 6.736, -11.399], [6.386, 2.258, -11.895], [2.161, 8.874, -10.179], [2.24, 0.1, -10.074], [2.186, 4.406, -10.109], [6.564, 4.422, -10.07], [6.622, 13.194, -10.053], [6.523, 8.812, -9.793], [0.015, 4.334, -8.546], [0.064, 0.002, -8.512], [4.37, 4.375, -8.551], [0.081, 8.728, -8.46], [4.422, 13.136, -8.525], [4.224, 8.754, -8.459], [4.37, 2.203, -6.967], [4.359, 6.544, -6.963], [4.359, 10.957, -6.954], [0.008, 2.18, -6.954], [0.014, 6.516, -6.965], [0.012, 10.933, -6.949], [6.555, 10.925, -5.408], [6.555, 2.185, -5.408], [6.555, 6.555, -5.408], [2.185, 10.925, -5.408], [2.185, 2.185, -5.408], [2.185, 6.555, -5.408], [6.555, 0.0, -3.863], [6.555, 4.37, -3.863], [6.555, 8.74, -3.863], [2.185, 0.0, -3.863], [2.185, 4.37, -3.863], [2.185, 8.74, -3.863], [0.0, 8.74, -2.318], [0.0, 13.11, -2.318], [0.0, 4.37, -2.318], [4.37, 8.74, -2.318], [4.37, 13.11, -2.318], [4.37, 4.37, -2.318], [0.0, 10.925, -0.772], [0.0, 2.185, -0.772], [0.0, 6.555, -0.772], [4.37, 10.925, -0.772], [4.37, 2.185, -0.772], [4.37, 6.555, -0.772], [2.185, 6.555, 0.772], [2.185, 10.925, 0.772], [2.185, 2.185, 0.772], [6.555, 6.555, 0.772], [6.555, 10.925, 0.772], [6.555, 2.185, 0.772], [2.185, 8.74, 2.318], [2.185, 0.0, 2.318], [2.185, 4.37, 2.318], [6.555, 8.74, 2.318], [6.555, 0.0, 2.318], [6.555, 4.37, 2.318], [4.37, 4.37, 3.863], [4.37, 8.74, 3.863], [4.37, 13.11, 3.863], [0.0, 4.37, 3.863], [0.0, 8.74, 3.863], [0.0, 13.11, 3.863], [4.37, 6.555, 5.408], [4.37, 10.925, 5.408], [4.37, 2.185, 5.408], [0.0, 6.555, 5.408], [0.0, 10.925, 5.408], [0.0, 2.185, 5.408], [6.55, 2.222, 6.972], [6.569, 6.538, 6.95], [6.544, 10.907, 6.972], [2.174, 2.209, 6.991], [2.197, 6.446, 6.931], [2.182, 10.952, 6.904], [2.352, 8.709, 8.3], [1.996, 13.079, 8.488], [6.679, 8.701, 8.531], [6.345, 0.01, 8.468], [6.618, 4.406, 8.555], [2.256, 4.361, 8.633], [0.266, 8.609, 9.926], [4.14, -0.015, 10.056], [8.492, 0.013, 10.024], [4.441, 8.569, 10.012], [0.042, 4.532, 10.167], [4.497, 4.571, 10.18], [4.175, 10.806, 11.16], [8.443, 2.229, 11.168], [0.338, 10.843, 11.159], [4.045, 2.222, 11.228], [0.452, 6.686, 11.469], [4.35, 6.68, 11.6], [6.576, 10.955, 11.736], [2.249, 8.828, 11.874], [2.958, 13.051, 12.435], [5.336, 4.196, 12.664], [7.76, 13.02, 12.571], [5.868, 8.914, 13.134], [-0.113, 4.362, 12.865], [2.66, 5.067, 13.334], [8.638, 9.32, 13.526], [5.517, 1.26, 13.451], [6.766, 6.372, 13.596], [1.101, 1.755, 13.603], [3.367, 10.518, 13.914], [5.933, 11.636, 14.28], [1.106, 11.993, 14.256], [3.546, 7.648, 14.298], [3.491, 2.723, 14.775], [0.723, 6.696, 14.566], [6.891, 3.296, 14.86], [3.699, 13.068, 15.454], [7.401, 8.311, 15.885], [0.975, 3.937, 15.585], [4.804, 5.3, 15.457], [7.796, 0.699, 15.424], [1.545, 9.164, 15.81], [1.563, 1.385, 16.75], [4.854, 9.605, 16.097], [7.603, 5.6, 16.483], [5.456, 1.906, 16.865], [8.032, 11.09, 16.157], [2.607, 6.578, 16.837], [7.998, 2.732, 17.707], [1.89, 11.656, 17.188], [5.301, 7.167, 17.594], [3.237, 3.72, 17.418], [5.71, 12.133, 17.342], [0.375, 7.86, 18.237], [5.937, 4.523, 18.387], [8.423, 12.965, 18.384], [2.92, 9.301, 18.207], [3.521, 0.396, 18.549], [6.695, 9.598, 18.302], [0.944, 4.97, 18.501], [6.146, 0.824, 19.624], [0.289, 10.409, 19.598], [3.53, 5.664, 19.674], [7.884, 6.282, 20.141], [1.485, 2.162, 19.632], [4.532, 11.18, 19.826]]}}, {"contact_face": "(010)", "contact_strains_percent": [3.3, -5.2], "area_angstrom2": 95.5, "formula": "Al45Au65In20Sb40", "electron_barrier_eV": 1.14, "hole_barrier_eV": 0.43, "interface_energy_J_per_m2": 0.25, "k_mesh": [4, 4, 1], "largest_force_eV_per_angstrom": 0.064, "relaxation_settled": true, "thickest_mixed_layer_angstrom": 4.0, "contact_atoms": 85, "contact_atoms_over_3.6_angstrom_from_the_semiconductors": 46, "structure_from_the_learned_potential": {"lattice_angstrom": [[4.37, 8.74, 0.0], [-8.74, 4.37, 0.0], [-0.052, 3.013, 43.015]], "species": ["Au", "Au", "Au", "Au", "Au", "Au", "Au", "Au", "Al", "In", "Al", "Au", "In", "Au", "Au", "Al", "Au", "Au", "Au", "Au", "Au", "Al", "In", "Al", "Au", "Au", "In", "Au", "Au", "Sb", "Sb", "Sb", "Sb", "Sb", "Al", "Al", "Al", "Al", "Al", "Sb", "Sb", "Sb", "Sb", "Sb", "Al", "Al", "Al", "Al", "Al", "Sb", "Sb", "Sb", "Sb", "Sb", "Al", "Al", "Al", "Al", "Al", "Sb", "Sb", "Sb", "Sb", "Sb", "Al", "Al", "Al", "Al", "Al", "Sb", "Sb", "Sb", "Sb", "Sb", "Al", "Al", "Al", "Al", "Al", "Sb", "Sb", "Sb", "Sb", "Sb", "Al", "Al", "Al", "Al", "Al", "Sb", "Sb", "Sb", "Sb", "Sb", "Al", "Al", "Al", "Al", "Al", "Sb", "Sb", "Sb", "Sb", "Sb", "Al", "Al", "Al", "Al", "Au", "Au", "Au", "Au", "Au", "Au", "In", "In", "Au", "Au", "Al", "In", "Au", "In", "Au", "Au", "Au", "Au", "Au", "Au", "Au", "Au", "In", "In", "In", "In", "Au", "Au", "Au", "Au", "Au", "Au", "Au", "Au", "Au", "Au", "Au", "Au", "In", "In", "In", "In", "Au", "Au", "Au", "Au", "Au", "Au", "Au", "Au", "Au", "Au", "Au", "Au", "In", "In", "In", "In", "Au", "Au", "Au", "Au"], "cartesian_positions_angstrom": [[-1.865, 11.633, -16.456], [-1.444, 8.594, -16.602], [0.091, 5.001, -16.31], [-4.479, 7.597, -16.242], [2.736, 8.664, -15.768], [0.341, 2.006, -16.142], [-4.369, 4.788, -15.686], [2.701, 5.69, -15.494], [0.555, 7.346, -15.298], [-2.446, 2.674, -15.067], [-6.263, 6.5, -14.688], [-1.946, 5.386, -14.359], [-3.103, 9.802, -14.784], [-6.733, 4.122, -13.843], [0.304, 3.548, -13.688], [-0.253, 0.875, -13.727], [-4.12, 7.54, -13.404], [1.555, 8.609, -13.178], [-0.356, 10.727, -13.432], [-4.74, 11.328, -13.281], [-1.196, 8.039, -13.579], [-6.192, 9.029, -13.011], [-4.125, 4.558, -12.646], [-0.116, 5.831, -12.551], [-6.307, 6.516, -11.87], [-1.506, 2.162, -11.925], [-2.529, 10.946, -11.608], [1.974, 6.492, -11.304], [-2.343, 6.395, -11.482], [2.183, 8.908, -10.123], [-2.214, 8.638, -10.035], [-6.526, 8.533, -9.983], [-2.137, 4.114, -10.07], [-6.546, 4.538, -10.01], [0.004, 8.804, -8.55], [-4.343, 4.335, -8.515], [-0.017, 0.053, -8.527], [-4.344, 8.718, -8.449], [0.003, 4.342, -8.479], [-4.381, 2.186, -6.937], [-4.354, 6.519, -6.945], [-4.377, 10.958, -6.982], [-0.01, 2.185, -6.921], [0.012, 6.582, -7.003], [2.185, 6.555, -5.408], [-2.185, 2.185, -5.408], [-2.185, 6.555, -5.408], [-2.185, 10.925, -5.408], [-6.555, 6.555, -5.408], [2.185, 8.74, -3.863], [-2.185, 4.37, -3.863], [-2.185, 8.74, -3.863], [-6.555, 4.37, -3.863], [2.185, 4.37, -3.863], [-4.37, 8.74, -2.318], [0.0, 0.0, -2.318], [0.0, 4.37, -2.318], [0.0, 8.74, -2.318], [-4.37, 4.37, -2.318], [-4.37, 10.925, -0.772], [0.0, 2.185, -0.772], [0.0, 6.555, -0.772], [-4.37, 2.185, -0.772], [-4.37, 6.555, -0.772], [-2.185, 6.555, 0.772], [-2.185, 10.925, 0.772], [-6.555, 6.555, 0.772], [2.185, 6.555, 0.772], [-2.185, 2.185, 0.772], [-2.185, 8.74, 2.318], [-6.555, 4.37, 2.318], [2.185, 4.37, 2.318], [2.185, 8.74, 2.318], [-2.185, 4.37, 2.318], [0.0, 4.37, 3.863], [0.0, 8.74, 3.863], [-4.37, 4.37, 3.863], [-4.37, 8.74, 3.863], [-4.37, 13.11, 3.863], [0.0, 6.555, 5.408], [-4.37, 2.185, 5.408], [-4.37, 6.555, 5.408], [-4.37, 10.925, 5.408], [0.0, 2.185, 5.408], [-6.558, 6.566, 6.964], [2.184, 6.544, 6.937], [-2.187, 2.193, 6.96], [-2.188, 6.587, 6.964], [-2.18, 10.907, 6.957], [2.156, 8.717, 8.479], [2.21, 4.391, 8.515], [-6.558, 4.357, 8.482], [-2.171, 4.393, 8.488], [-2.174, 8.754, 8.563], [-4.398, 13.017, 9.992], [0.01, 4.422, 10.043], [-4.365, 4.339, 10.016], [-4.373, 8.742, 10.109], [0.03, 8.624, 10.102], [0.051, 2.139, 11.4], [-4.291, 2.151, 11.55], [-4.421, 10.931, 11.678], [-4.391, 6.513, 11.601], [-0.083, 6.509, 11.737], [-2.12, 11.189, 13.062], [-6.643, 6.401, 13.118], [2.129, 6.589, 13.326], [-1.813, 2.255, 13.273], [-2.337, 6.585, 13.383], [-3.716, 3.889, 13.727], [-6.303, 4.39, 14.617], [2.145, 8.938, 14.568], [1.869, 4.205, 14.426], [-1.021, 4.349, 14.729], [-4.174, 8.379, 14.616], [-0.608, 7.783, 15.085], [0.294, 1.924, 15.198], [-2.204, 10.138, 15.354], [-3.322, 5.496, 15.618], [-3.903, 2.123, 15.972], [1.832, 6.579, 15.969], [-4.258, 12.387, 16.018], [-5.711, 6.351, 16.463], [-2.229, 3.98, 17.402], [0.592, 4.35, 17.044], [-1.66, 1.055, 17.431], [-6.091, 3.37, 17.439], [-4.498, 9.904, 17.173], [-3.298, 7.366, 17.4], [0.205, 8.303, 17.674], [2.22, 6.737, 18.863], [-2.096, 9.466, 18.807], [0.185, 2.5, 18.998], [-4.371, 5.06, 18.866], [-1.256, 6.193, 18.841], [-6.026, 8.172, 18.773], [-3.889, 2.104, 19.053], [-8.395, 4.015, 18.958], [0.158, 8.067, 20.587], [-4.273, 10.24, 20.446], [-1.99, 3.823, 20.393], [-6.35, 5.956, 20.597], [0.609, 5.124, 20.605], [-3.782, 7.41, 20.42], [-1.751, 0.79, 20.471], [-6.121, 3.076, 20.488], [-1.655, 6.316, 22.053], [-5.958, 8.447, 22.141], [-3.861, 1.917, 22.014], [-8.222, 4.048, 22.05], [2.388, 6.957, 22.098], [-2.121, 9.168, 22.01], [0.204, 2.612, 22.018], [-4.169, 4.854, 22.06], [-0.037, 8.272, 23.688], [-4.18, 10.295, 23.769], [-1.961, 3.748, 23.449], [-6.41, 5.834, 23.646], [0.494, 5.279, 23.67], [-3.952, 7.395, 23.762], [-1.657, 0.798, 23.489], [-6.04, 2.906, 23.534], [2.178, 7.167, 25.068], [-2.365, 9.05, 25.565], [0.047, 2.661, 25.134], [-4.103, 4.788, 25.139], [-1.735, 6.265, 25.182], [-6.203, 8.541, 25.256], [-3.546, 1.978, 25.155], [-8.294, 4.228, 25.243]]}, "structure_relaxed_in_r2scan": {"lattice_angstrom": [[4.37, 8.74, 0.0], [-8.74, 4.37, 0.0], [-0.075, 2.94, 42.943]], "species": ["Au", "Au", "Au", "Au", "Au", "Au", "Au", "Au", "Al", "In", "Al", "Au", "In", "Au", "Au", "Al", "Au", "Au", "Au", "Au", "Au", "Al", "In", "Al", "Au", "Au", "In", "Au", "Au", "Sb", "Sb", "Sb", "Sb", "Sb", "Al", "Al", "Al", "Al", "Al", "Sb", "Sb", "Sb", "Sb", "Sb", "Al", "Al", "Al", "Al", "Al", "Sb", "Sb", "Sb", "Sb", "Sb", "Al", "Al", "Al", "Al", "Al", "Sb", "Sb", "Sb", "Sb", "Sb", "Al", "Al", "Al", "Al", "Al", "Sb", "Sb", "Sb", "Sb", "Sb", "Al", "Al", "Al", "Al", "Al", "Sb", "Sb", "Sb", "Sb", "Sb", "Al", "Al", "Al", "Al", "Al", "Sb", "Sb", "Sb", "Sb", "Sb", "Al", "Al", "Al", "Al", "Al", "Sb", "Sb", "Sb", "Sb", "Sb", "Al", "Al", "Al", "Al", "Au", "Au", "Au", "Au", "Au", "Au", "In", "In", "Au", "Au", "Al", "In", "Au", "In", "Au", "Au", "Au", "Au", "Au", "Au", "Au", "Au", "In", "In", "In", "In", "Au", "Au", "Au", "Au", "Au", "Au", "Au", "Au", "Au", "Au", "Au", "Au", "In", "In", "In", "In", "Au", "Au", "Au", "Au", "Au", "Au", "Au", "Au", "Au", "Au", "Au", "Au", "In", "In", "In", "In", "Au", "Au", "Au", "Au"], "cartesian_positions_angstrom": [[-1.907, 11.619, -16.411], [-1.404, 8.636, -16.617], [0.116, 5.025, -16.269], [-4.49, 7.563, -16.241], [2.782, 8.646, -15.74], [0.344, 2.028, -16.175], [-4.403, 4.749, -15.641], [2.726, 5.667, -15.477], [0.574, 7.379, -15.324], [-2.403, 2.681, -15.018], [-6.278, 6.511, -14.649], [-1.965, 5.436, -14.401], [-3.122, 9.753, -14.76], [-6.758, 4.129, -13.842], [0.302, 3.505, -13.67], [-0.275, 0.872, -13.698], [-4.098, 7.503, -13.408], [1.534, 8.569, -13.174], [-0.304, 10.763, -13.375], [-4.726, 11.329, -13.252], [-1.197, 8.06, -13.587], [-6.186, 8.994, -12.986], [-4.136, 4.613, -12.647], [-0.098, 5.81, -12.553], [-6.235, 6.501, -11.824], [-1.602, 2.146, -11.938], [-2.477, 10.934, -11.609], [1.998, 6.476, -11.299], [-2.314, 6.427, -11.494], [2.169, 8.875, -10.124], [-2.209, 8.647, -10.014], [-6.517, 8.534, -9.983], [-2.142, 4.129, -10.108], [-6.562, 4.516, -10.004], [0.004, 8.797, -8.541], [-4.335, 4.34, -8.523], [-0.034, 0.056, -8.532], [-4.345, 8.726, -8.442], [-0.01, 4.354, -8.504], [-4.377, 2.19, -6.94], [-4.358, 6.52, -6.946], [-4.374, 10.961, -6.972], [-0.012, 2.194, -6.932], [0.011, 6.577, -6.999], [2.185, 6.555, -5.408], [-2.185, 2.185, -5.408], [-2.185, 6.555, -5.408], [-2.185, 10.925, -5.408], [-6.555, 6.555, -5.408], [2.185, 8.74, -3.863], [-2.185, 4.37, -3.863], [-2.185, 8.74, -3.863], [-6.555, 4.37, -3.863], [2.185, 4.37, -3.863], [-4.37, 8.74, -2.318], [0.0, 0.0, -2.318], [0.0, 4.37, -2.318], [0.0, 8.74, -2.318], [-4.37, 4.37, -2.318], [-4.37, 10.925, -0.772], [0.0, 2.185, -0.772], [0.0, 6.555, -0.772], [-4.37, 2.185, -0.772], [-4.37, 6.555, -0.772], [-2.185, 6.555, 0.772], [-2.185, 10.925, 0.772], [-6.555, 6.555, 0.772], [2.185, 6.555, 0.772], [-2.185, 2.185, 0.772], [-2.185, 8.74, 2.318], [-6.555, 4.37, 2.318], [2.185, 4.37, 2.318], [2.185, 8.74, 2.318], [-2.185, 4.37, 2.318], [0.0, 4.37, 3.863], [0.0, 8.74, 3.863], [-4.37, 4.37, 3.863], [-4.37, 8.74, 3.863], [-4.37, 13.11, 3.863], [0.0, 6.555, 5.408], [-4.37, 2.185, 5.408], [-4.37, 6.555, 5.408], [-4.37, 10.925, 5.408], [0.0, 2.185, 5.408], [-6.56, 6.567, 6.96], [2.184, 6.543, 6.942], [-2.186, 2.19, 6.957], [-2.186, 6.578, 6.967], [-2.179, 10.908, 6.958], [2.157, 8.721, 8.479], [2.199, 4.387, 8.514], [-6.567, 4.362, 8.476], [-2.178, 4.384, 8.492], [-2.175, 8.753, 8.56], [-4.4, 13.036, 9.995], [0.002, 4.417, 10.049], [-4.377, 4.353, 10.012], [-4.375, 8.763, 10.107], [0.032, 8.649, 10.105], [0.022, 2.146, 11.43], [-4.318, 2.188, 11.568], [-4.437, 10.946, 11.688], [-4.405, 6.534, 11.602], [-0.069, 6.519, 11.724], [-2.142, 11.178, 13.08], [-6.649, 6.398, 13.136], [2.122, 6.564, 13.339], [-1.81, 2.284, 13.333], [-2.324, 6.501, 13.353], [-3.736, 3.872, 13.784], [-6.335, 4.396, 14.624], [2.168, 8.91, 14.548], [1.887, 4.185, 14.456], [-0.993, 4.364, 14.764], [-4.153, 8.341, 14.584], [-0.63, 7.752, 15.079], [0.282, 1.934, 15.224], [-2.214, 10.125, 15.366], [-3.255, 5.498, 15.638], [-3.882, 2.089, 15.979], [1.824, 6.583, 15.976], [-4.261, 12.378, 16.052], [-5.638, 6.32, 16.478], [-2.205, 3.952, 17.44], [0.59, 4.358, 17.074], [-1.649, 1.045, 17.434], [-6.075, 3.404, 17.439], [-4.537, 9.866, 17.136], [-3.219, 7.414, 17.368], [0.211, 8.296, 17.678], [2.219, 6.734, 18.873], [-2.075, 9.502, 18.812], [0.195, 2.46, 18.984], [-4.339, 5.069, 18.886], [-1.245, 6.197, 18.869], [-6.04, 8.141, 18.76], [-3.903, 2.124, 19.016], [-8.407, 3.98, 18.975], [0.172, 8.098, 20.593], [-4.291, 10.208, 20.403], [-1.98, 3.806, 20.402], [-6.363, 5.958, 20.591], [0.623, 5.11, 20.629], [-3.777, 7.412, 20.394], [-1.748, 0.811, 20.468], [-6.114, 3.08, 20.519], [-1.651, 6.346, 21.993], [-5.95, 8.434, 22.116], [-3.826, 1.948, 21.997], [-8.236, 4.048, 22.041], [2.399, 6.953, 22.055], [-2.138, 9.161, 21.992], [0.191, 2.6, 22.017], [-4.171, 4.898, 22.033], [-0.055, 8.309, 23.692], [-4.178, 10.305, 23.753], [-1.95, 3.828, 23.399], [-6.428, 5.816, 23.638], [0.504, 5.293, 23.639], [-3.978, 7.41, 23.785], [-1.658, 0.781, 23.484], [-6.033, 2.9, 23.466], [2.172, 7.143, 25.007], [-2.365, 9.025, 25.54], [0.023, 2.624, 25.054], [-4.113, 4.827, 25.125], [-1.75, 6.268, 25.146], [-6.235, 8.483, 25.214], [-3.5, 2.064, 25.082], [-8.312, 4.168, 25.223]]}}, {"contact_face": "(001)", "contact_strains_percent": [2.5, -2.0], "area_angstrom2": 114.6, "formula": "Al48Au60In19Sb42", "electron_barrier_eV": 1.12, "hole_barrier_eV": 0.45, "interface_energy_J_per_m2": 0.26, "k_mesh": [4, 2, 1], "largest_force_eV_per_angstrom": 0.062, "relaxation_settled": true, "thickest_mixed_layer_angstrom": 2.5, "contact_atoms": 79, "contact_atoms_over_3.6_angstrom_from_the_semiconductors": 41, "structure_from_the_learned_potential": {"lattice_angstrom": [[4.37, 4.37, 0.0], [-13.11, 13.11, 0.0], [-1.978, 3.607, 36.365]], "species": ["Au", "Au", "Au", "Au", "Au", "Au", "Au", "Au", "Al", "Al", "Au", "In", "Au", "Al", "Au", "Au", "Au", "Au", "In", "Au", "Au", "Au", "Au", "Al", "Al", "Au", "Au", "In", "Al", "Sb", "Sb", "Sb", "Sb", "Sb", "Sb", "Al", "Al", "Al", "Al", "Al", "Al", "Sb", "Sb", "Sb", "Sb", "Sb", "Sb", "Al", "Al", "Al", "Al", "Al", "Al", "Sb", "Sb", "Sb", "Sb", "Sb", "Sb", "Al", "Al", "Al", "Al", "Al", "Al", "Sb", "Sb", "Sb", "Sb", "Sb", "Sb", "Al", "Al", "Al", "Al", "Al", "Al", "Sb", "Sb", "Sb", "Sb", "Sb", "Sb", "Al", "Al", "Al", "Al", "Al", "Al", "Sb", "Sb", "Sb", "Sb", "Sb", "Sb", "Al", "Al", "Al", "Al", "Al", "Al", "Sb", "Sb", "Sb", "Sb", "Sb", "Sb", "Al", "Al", "Al", "Al", "Al", "Al", "Au", "Au", "Au", "Au", "Au", "Au", "Au", "Au", "Au", "Au", "In", "In", "In", "Au", "Au", "In", "In", "In", "In", "In", "Au", "Au", "Au", "Au", "Au", "Au", "Au", "Au", "Au", "Au", "Au", "Au", "Au", "Au", "Au", "Au", "Au", "Au", "Au", "Au", "In", "In", "In", "In", "Au", "Au", "Au", "Au", "Au", "Au", "Au", "Au", "In", "In", "In", "In"], "cartesian_positions_angstrom": [[-1.765, 2.884, -15.905], [-9.012, 9.466, -15.875], [-5.563, 6.425, -16.028], [-12.014, 12.945, -15.733], [-0.178, 5.273, -15.878], [-9.905, 14.914, -15.355], [-6.803, 11.82, -15.548], [-2.902, 8.482, -15.475], [-1.46, 6.875, -14.108], [-4.463, 10.155, -14.036], [-6.882, 9.404, -13.953], [1.8, 3.931, -13.701], [-7.784, 13.685, -13.602], [-10.604, 13.31, -13.415], [1.057, 6.615, -13.594], [-9.136, 11.14, -13.414], [-4.837, 7.533, -13.463], [-0.209, 1.618, -13.392], [-4.03, 4.921, -13.295], [-1.091, 4.325, -13.27], [-8.47, 16.343, -13.186], [-5.017, 12.516, -13.243], [-2.495, 9.192, -12.665], [-7.092, 7.317, -12.322], [-6.639, 15.228, -11.767], [-10.795, 15.198, -11.715], [-2.225, 6.475, -11.697], [-6.843, 11.067, -11.669], [-1.875, 2.191, -11.542], [-10.908, 13.052, -10.097], [2.252, 4.315, -10.092], [-2.192, 8.642, -10.052], [-6.645, 8.678, -10.054], [-2.092, 4.379, -10.005], [-6.599, 13.27, -9.938], [-13.085, 13.13, -8.532], [-4.409, 8.702, -8.565], [-4.346, 4.363, -8.54], [-8.805, 13.145, -8.466], [0.108, 4.402, -8.492], [-4.388, 13.115, -8.453], [-8.736, 10.944, -6.942], [-8.744, 15.333, -6.944], [-4.373, 6.544, -6.974], [-4.381, 10.887, -6.976], [0.01, 2.198, -6.966], [0.007, 6.578, -6.951], [-2.185, 10.925, -5.408], [-6.555, 10.925, -5.408], [2.185, 6.555, -5.408], [-2.185, 6.555, -5.408], [-6.555, 15.295, -5.408], [2.185, 2.185, -5.408], [-6.555, 8.74, -3.863], [-6.555, 13.11, -3.863], [-2.185, 4.37, -3.863], [-2.185, 8.74, -3.863], [-10.925, 13.11, -3.863], [2.185, 4.37, -3.863], [0.0, 8.74, -2.318], [-4.37, 8.74, -2.318], [-8.74, 17.48, -2.318], [0.0, 4.37, -2.318], [-4.37, 13.11, -2.318], [-8.74, 13.11, -2.318], [-4.37, 6.555, -0.772], [-4.37, 10.925, -0.772], [0.0, 2.185, -0.772], [0.0, 6.555, -0.772], [-8.74, 10.925, -0.772], [-8.74, 15.295, -0.772], [2.185, 6.555, 0.772], [-2.185, 6.555, 0.772], [-6.555, 15.295, 0.772], [2.185, 2.185, 0.772], [-2.185, 10.925, 0.772], [-6.555, 10.925, 0.772], [-2.185, 4.37, 2.318], [-2.185, 8.74, 2.318], [-10.925, 13.11, 2.318], [2.185, 4.37, 2.318], [-6.555, 8.74, 2.318], [-6.555, 13.11, 2.318], [-8.74, 17.48, 3.863], [0.0, 4.37, 3.863], [-4.37, 13.11, 3.863], [-8.74, 13.11, 3.863], [0.0, 8.74, 3.863], [-4.37, 8.74, 3.863], [0.0, 2.185, 5.408], [0.0, 6.555, 5.408], [-8.74, 10.925, 5.408], [-8.74, 15.295, 5.408], [-4.37, 6.555, 5.408], [-4.37, 10.925, 5.408], [-6.562, 15.265, 6.938], [2.181, 2.179, 6.958], [-2.182, 10.964, 6.948], [-6.557, 10.916, 6.944], [2.184, 6.56, 6.947], [-2.183, 6.562, 6.964], [-2.173, 8.78, 8.478], [-10.916, 13.072, 8.468], [-6.544, 13.085, 8.504], [-6.574, 8.762, 8.533], [-2.081, 4.361, 8.52], [2.096, 4.379, 8.508], [-0.042, 0.255, 9.932], [0.058, 8.478, 9.954], [-4.36, 9.011, 10.056], [-8.73, 12.848, 10.052], [-8.767, 8.776, 10.14], [0.016, 4.353, 10.293], [-9.286, 10.903, 11.474], [-3.844, 11.008, 11.436], [-0.49, 6.638, 11.464], [0.489, 2.071, 11.48], [-2.905, 5.065, 11.895], [2.934, 3.642, 11.85], [-10.051, 13.933, 11.983], [-3.034, 7.892, 11.964], [-5.833, 8.183, 12.034], [-7.22, 13.622, 12.039], [-2.165, 2.192, 12.577], [-11.916, 11.979, 12.624], [-1.177, 9.827, 12.642], [-6.488, 10.932, 12.643], [0.091, 4.381, 12.926], [-8.508, 8.829, 13.13], [-1.633, 6.024, 14.451], [1.746, 2.679, 14.451], [-4.84, 9.247, 14.489], [-8.167, 12.508, 14.494], [0.598, 8.219, 14.466], [-0.49, 0.511, 14.436], [-10.303, 10.419, 14.53], [-2.578, 11.426, 14.62], [-4.281, 6.551, 15.432], [-7.535, 9.808, 15.613], [-10.834, 13.144, 15.161], [-1.075, 3.2, 15.302], [-2.155, 8.66, 15.168], [-5.448, 11.947, 15.324], [-8.678, 15.287, 15.263], [1.201, 5.476, 15.346], [-5.949, 8.109, 17.349], [-9.34, 11.44, 17.176], [0.589, 1.549, 17.041], [-2.628, 4.899, 17.148], [-3.658, 10.397, 17.075], [-7.044, 13.737, 17.079], [2.812, 3.81, 17.134], [-0.382, 7.158, 17.039], [-5.297, 5.466, 18.079], [-8.683, 8.688, 18.074], [-12.023, 12.004, 18.04], [-2.1, 2.175, 18.036], [-3.074, 7.728, 17.873], [-6.406, 11.078, 17.902], [-9.813, 14.191, 17.849], [0.098, 4.284, 17.811], [-6.41, 7.412, 20.333], [-10.448, 10.223, 19.934], [-0.555, 0.653, 19.886], [-3.695, 3.707, 19.976], [-4.743, 9.527, 19.607], [-8.214, 12.621, 19.627], [1.732, 2.718, 19.736], [-1.242, 6.033, 19.585]]}, "structure_relaxed_in_r2scan": {"lattice_angstrom": [[4.37, 4.37, 0.0], [-13.11, 13.11, 0.0], [-1.954, 3.571, 36.351]], "species": ["Au", "Au", "Au", "Au", "Au", "Au", "Au", "Au", "Al", "Al", "Au", "In", "Au", "Al", "Au", "Au", "Au", "Au", "In", "Au", "Au", "Au", "Au", "Al", "Al", "Au", "Au", "In", "Al", "Sb", "Sb", "Sb", "Sb", "Sb", "Sb", "Al", "Al", "Al", "Al", "Al", "Al", "Sb", "Sb", "Sb", "Sb", "Sb", "Sb", "Al", "Al", "Al", "Al", "Al", "Al", "Sb", "Sb", "Sb", "Sb", "Sb", "Sb", "Al", "Al", "Al", "Al", "Al", "Al", "Sb", "Sb", "Sb", "Sb", "Sb", "Sb", "Al", "Al", "Al", "Al", "Al", "Al", "Sb", "Sb", "Sb", "Sb", "Sb", "Sb", "Al", "Al", "Al", "Al", "Al", "Al", "Sb", "Sb", "Sb", "Sb", "Sb", "Sb", "Al", "Al", "Al", "Al", "Al", "Al", "Sb", "Sb", "Sb", "Sb", "Sb", "Sb", "Al", "Al", "Al", "Al", "Al", "Al", "Au", "Au", "Au", "Au", "Au", "Au", "Au", "Au", "Au", "Au", "In", "In", "In", "Au", "Au", "In", "In", "In", "In", "In", "Au", "Au", "Au", "Au", "Au", "Au", "Au", "Au", "Au", "Au", "Au", "Au", "Au", "Au", "Au", "Au", "Au", "Au", "Au", "Au", "In", "In", "In", "In", "Au", "Au", "Au", "Au", "Au", "Au", "Au", "Au", "In", "In", "In", "In"], "cartesian_positions_angstrom": [[-1.765, 2.897, -15.86], [-9.033, 9.55, -15.874], [-5.59, 6.415, -16.051], [-12.011, 12.93, -15.697], [-0.159, 5.266, -15.9], [-10.004, 14.943, -15.34], [-6.767, 11.844, -15.519], [-2.9, 8.522, -15.467], [-1.521, 6.889, -14.109], [-4.454, 10.192, -14.044], [-6.868, 9.424, -13.987], [1.796, 3.933, -13.651], [-7.828, 13.681, -13.593], [-10.621, 13.31, -13.342], [0.975, 6.589, -13.551], [-9.134, 11.153, -13.348], [-4.841, 7.54, -13.537], [-0.102, 1.648, -13.337], [-4.074, 4.916, -13.289], [-1.087, 4.326, -13.287], [-8.511, 16.351, -13.172], [-4.958, 12.542, -13.229], [-2.554, 9.173, -12.618], [-7.063, 7.307, -12.325], [-6.675, 15.216, -11.773], [-10.727, 15.207, -11.658], [-2.207, 6.433, -11.696], [-6.817, 11.075, -11.688], [-1.87, 2.187, -11.583], [-10.902, 13.031, -10.095], [2.269, 4.335, -10.078], [-2.198, 8.584, -10.036], [-6.638, 8.693, -10.064], [-2.099, 4.344, -10.003], [-6.588, 13.272, -9.941], [-13.07, 13.13, -8.522], [-4.422, 8.689, -8.55], [-4.344, 4.354, -8.531], [-8.795, 13.13, -8.469], [0.108, 4.399, -8.495], [-4.381, 13.111, -8.454], [-8.737, 10.936, -6.934], [-8.742, 15.324, -6.946], [-4.378, 6.533, -6.965], [-4.38, 10.882, -6.974], [0.012, 2.198, -6.96], [0.009, 6.567, -6.946], [-2.185, 10.925, -5.408], [-6.555, 10.925, -5.408], [2.185, 6.555, -5.408], [-2.185, 6.555, -5.408], [-6.555, 15.295, -5.408], [2.185, 2.185, -5.408], [-6.555, 8.74, -3.863], [-6.555, 13.11, -3.863], [-2.185, 4.37, -3.863], [-2.185, 8.74, -3.863], [-10.925, 13.11, -3.863], [2.185, 4.37, -3.863], [0.0, 8.74, -2.318], [-4.37, 8.74, -2.318], [-8.74, 17.48, -2.318], [0.0, 4.37, -2.318], [-4.37, 13.11, -2.318], [-8.74, 13.11, -2.318], [-4.37, 6.555, -0.772], [-4.37, 10.925, -0.772], [0.0, 2.185, -0.772], [0.0, 6.555, -0.772], [-8.74, 10.925, -0.772], [-8.74, 15.295, -0.772], [2.185, 6.555, 0.772], [-2.185, 6.555, 0.772], [-6.555, 15.295, 0.772], [2.185, 2.185, 0.772], [-2.185, 10.925, 0.772], [-6.555, 10.925, 0.772], [-2.185, 4.37, 2.318], [-2.185, 8.74, 2.318], [-10.925, 13.11, 2.318], [2.185, 4.37, 2.318], [-6.555, 8.74, 2.318], [-6.555, 13.11, 2.318], [-8.74, 17.48, 3.863], [0.0, 4.37, 3.863], [-4.37, 13.11, 3.863], [-8.74, 13.11, 3.863], [0.0, 8.74, 3.863], [-4.37, 8.74, 3.863], [0.0, 2.185, 5.408], [0.0, 6.555, 5.408], [-8.74, 10.925, 5.408], [-8.74, 15.295, 5.408], [-4.37, 6.555, 5.408], [-4.37, 10.925, 5.408], [-6.563, 15.271, 6.938], [2.183, 2.174, 6.956], [-2.179, 10.955, 6.947], [-6.554, 10.927, 6.932], [2.186, 6.558, 6.944], [-2.182, 6.577, 6.966], [-2.176, 8.786, 8.496], [-10.924, 13.076, 8.471], [-6.558, 13.088, 8.501], [-6.556, 8.775, 8.503], [-2.096, 4.368, 8.505], [2.119, 4.374, 8.5], [-0.04, 0.206, 9.98], [0.07, 8.493, 9.983], [-4.39, 8.993, 10.075], [-8.729, 12.841, 10.055], [-8.749, 8.778, 10.079], [0.021, 4.355, 10.223], [-9.304, 10.873, 11.424], [-3.808, 11.023, 11.361], [-0.556, 6.584, 11.365], [0.522, 2.107, 11.404], [-2.956, 5.071, 11.978], [2.97, 3.617, 11.942], [-10.033, 13.911, 11.966], [-3.06, 7.892, 11.964], [-5.826, 8.181, 12.127], [-7.225, 13.595, 12.112], [-2.176, 2.223, 12.509], [-11.89, 11.968, 12.629], [-1.209, 9.809, 12.687], [-6.466, 10.923, 12.716], [0.145, 4.396, 12.892], [-8.522, 8.806, 13.07], [-1.607, 6.007, 14.415], [1.723, 2.701, 14.477], [-4.862, 9.266, 14.597], [-8.143, 12.498, 14.586], [0.586, 8.236, 14.562], [-0.465, 0.509, 14.508], [-10.279, 10.445, 14.51], [-2.59, 11.42, 14.638], [-4.282, 6.563, 15.463], [-7.609, 9.779, 15.603], [-10.818, 13.17, 15.065], [-1.054, 3.206, 15.261], [-2.176, 8.637, 15.141], [-5.399, 11.994, 15.34], [-8.671, 15.289, 15.249], [1.211, 5.513, 15.32], [-5.993, 8.112, 17.396], [-9.367, 11.424, 17.213], [0.61, 1.544, 17.054], [-2.639, 4.903, 17.164], [-3.659, 10.407, 17.127], [-7.064, 13.749, 17.088], [2.817, 3.838, 17.167], [-0.413, 7.118, 17.065], [-5.304, 5.45, 18.052], [-8.712, 8.66, 18.086], [-12.032, 12.007, 18.062], [-2.09, 2.188, 18.07], [-3.105, 7.749, 17.87], [-6.436, 11.077, 17.855], [-9.811, 14.19, 17.788], [0.091, 4.28, 17.743], [-6.369, 7.366, 20.371], [-10.43, 10.214, 19.905], [-0.592, 0.614, 19.941], [-3.672, 3.713, 20.02], [-4.753, 9.541, 19.629], [-8.21, 12.62, 19.619], [1.741, 2.747, 19.724], [-1.24, 5.994, 19.552]]}}, {"contact_face": "(001)", "contact_strains_percent": [5.4, -4.7], "area_angstrom2": 114.6, "formula": "Al55Au59In20Sb48", "electron_barrier_eV": 1.05, "hole_barrier_eV": 0.53, "interface_energy_J_per_m2": 0.29, "rough_electron_barriers_at_the_semiconductors_upper_and_lower_faces_from_the_field_in_its_middle_eV": [1.12, 0.97], "k_mesh": [4, 2, 1], "largest_force_eV_per_angstrom": 0.079, "relaxation_settled": true, "thickest_mixed_layer_angstrom": 2.9, "contact_atoms": 79, "contact_atoms_over_3.6_angstrom_from_the_semiconductors": 39, "structure_from_the_learned_potential": {"lattice_angstrom": [[4.37, 8.74, 0.0], [-8.74, 8.74, 0.0], [2.688, -6.755, 39.395]], "species": ["Au", "Au", "Au", "In", "Au", "In", "In", "In", "In", "In", "In", "In", "Au", "Au", "Au", "Au", "Au", "Au", "Au", "Au", "Au", "Au", "Au", "Al", "Al", "Al", "Al", "Al", "Al", "Sb", "Sb", "Sb", "Sb", "Sb", "Sb", "Al", "Al", "Al", "Al", "Al", "Al", "Sb", "Sb", "Sb", "Sb", "Sb", "Sb", "Al", "Al", "Al", "Al", "Al", "Al", "Sb", "Sb", "Sb", "Sb", "Sb", "Sb", "Al", "Al", "Al", "Al", "Al", "Al", "Sb", "Sb", "Sb", "Sb", "Sb", "Sb", "Al", "Al", "Al", "Al", "Al", "Al", "Sb", "Sb", "Sb", "Sb", "Sb", "Sb", "Al", "Al", "Al", "Al", "Al", "Al", "Sb", "Sb", "Sb", "Sb", "Sb", "Sb", "Al", "Al", "Al", "Al", "Al", "Al", "Sb", "Sb", "Sb", "Sb", "Sb", "Sb", "Al", "Al", "Al", "Al", "Al", "Al", "Sb", "Sb", "Sb", "Sb", "Sb", "Sb", "Au", "Al", "Au", "Al", "Al", "Au", "Au", "Au", "Au", "Au", "In", "Al", "In", "Au", "Al", "In", "Au", "Au", "Al", "Al", "Au", "Au", "Au", "Au", "In", "Au", "Au", "Au", "Au", "Au", "Au", "In", "In", "In", "In", "Au", "Au", "Au", "Au", "Au", "Au", "Au", "Au", "In", "In", "In", "In", "Au", "Au", "Au", "Au", "Au", "Au", "Au", "Au", "Au", "Au", "Au", "Au", "Au", "Au", "Au", "Au"], "cartesian_positions_angstrom": [[-0.125, 8.56, -15.914], [-5.56, 10.652, -15.983], [-3.244, 15.056, -15.894], [2.708, 7.372, -15.869], [-2.241, 4.112, -15.661], [-2.952, 9.496, -15.72], [0.566, 3.127, -15.696], [-4.963, 5.249, -15.515], [-6.796, 8.73, -14.252], [-4.38, 12.936, -14.235], [0.804, 10.717, -14.083], [-0.934, 6.208, -14.118], [-1.838, 11.516, -13.938], [3.559, 9.443, -14.015], [1.749, 5.334, -13.9], [-4.34, 15.517, -13.267], [1.046, 8.064, -13.262], [-1.914, 8.649, -13.147], [-4.571, 10.434, -13.172], [0.452, 3.049, -12.862], [-0.702, 13.752, -12.747], [-2.312, 4.142, -12.832], [-4.712, 7.734, -12.707], [-1.529, 1.906, -11.796], [-2.742, 6.52, -11.746], [-2.449, 15.37, -11.671], [2.49, 6.507, -11.686], [-2.642, 10.88, -11.619], [-6.385, 10.892, -11.538], [-2.232, 13.092, -10.105], [2.204, 8.696, -10.076], [-2.188, 4.335, -10.069], [-2.201, 8.69, -10.045], [-6.501, 13.132, -10.044], [-6.611, 8.726, -9.966], [-0.042, 13.069, -8.554], [0.034, 4.417, -8.541], [0.006, 8.759, -8.536], [-4.398, 8.714, -8.481], [-4.363, 13.128, -8.453], [4.338, 8.756, -8.44], [-0.008, 2.236, -6.967], [0.005, 6.581, -6.975], [-0.002, 10.921, -6.969], [-4.368, 6.51, -6.974], [-4.364, 10.915, -6.955], [-4.368, 15.308, -6.925], [-6.555, 6.555, -5.408], [-6.555, 10.925, -5.408], [2.185, 6.555, -5.408], [-2.185, 2.185, -5.408], [-2.185, 6.555, -5.408], [-2.185, 10.925, -5.408], [-6.555, 8.74, -3.863], [2.185, 4.37, -3.863], [2.185, 8.74, -3.863], [-2.185, 4.37, -3.863], [-2.185, 8.74, -3.863], [-2.185, 13.11, -3.863], [-4.37, 4.37, -2.318], [-4.37, 8.74, -2.318], [-4.37, 13.11, -2.318], [0.0, 0.0, -2.318], [0.0, 4.37, -2.318], [0.0, 8.74, -2.318], [-4.37, 6.555, -0.772], [-4.37, 10.925, -0.772], [-4.37, 15.295, -0.772], [0.0, 2.185, -0.772], [0.0, 6.555, -0.772], [0.0, 10.925, -0.772], [-2.185, 2.185, 0.772], [-2.185, 6.555, 0.772], [-2.185, 10.925, 0.772], [-6.555, 6.555, 0.772], [-6.555, 10.925, 0.772], [2.185, 6.555, 0.772], [-2.185, 4.37, 2.318], [-2.185, 8.74, 2.318], [-2.185, 13.11, 2.318], [-6.555, 8.74, 2.318], [2.185, 4.37, 2.318], [2.185, 8.74, 2.318], [0.0, 0.0, 3.863], [0.0, 4.37, 3.863], [0.0, 8.74, 3.863], [-4.37, 4.37, 3.863], [-4.37, 8.74, 3.863], [-4.37, 13.11, 3.863], [0.0, 2.185, 5.408], [0.0, 6.555, 5.408], [0.0, 10.925, 5.408], [-4.37, 6.555, 5.408], [-4.37, 10.925, 5.408], [-4.37, 15.295, 5.408], [-6.565, 6.558, 6.948], [-6.57, 10.903, 6.962], [2.19, 6.561, 6.949], [-2.173, 2.193, 6.965], [-2.193, 6.561, 6.955], [-2.178, 10.92, 6.945], [-6.626, 8.715, 8.521], [-2.111, 13.109, 8.493], [-2.2, 8.748, 8.499], [2.193, 8.736, 8.502], [-6.535, 13.111, 8.499], [-2.151, 4.384, 8.52], [-4.314, 12.919, 9.962], [-4.421, 8.75, 10.0], [0.009, 8.716, 10.018], [0.042, 4.535, 10.061], [-4.318, 4.353, 10.096], [4.318, 8.757, 10.131], [-0.358, 2.384, 11.575], [-0.172, 10.87, 11.614], [-4.549, 10.852, 11.63], [-4.139, 6.592, 11.591], [-4.413, 15.016, 11.625], [0.042, 6.682, 11.722], [-8.244, 8.8, 12.787], [-6.445, 6.725, 12.963], [2.174, 7.829, 13.116], [-2.402, 10.259, 13.154], [-6.815, 11.15, 13.2], [-2.084, 7.636, 13.246], [2.385, 4.967, 13.279], [1.88, 10.835, 13.385], [-4.257, 4.466, 13.612], [-6.028, 8.828, 14.305], [0.022, 8.32, 14.846], [3.425, 9.224, 14.94], [-2.215, 5.607, 15.173], [-1.96, 11.891, 15.044], [-3.708, 8.264, 15.05], [-4.142, 13.773, 15.19], [-4.379, 10.7, 15.467], [-1.49, 14.791, 15.334], [1.156, 4.389, 15.329], [0.553, 11.608, 15.533], [2.452, 6.762, 15.786], [-1.161, 2.99, 15.71], [-7.27, 10.717, 15.939], [1.378, 9.589, 16.949], [-6.456, 8.059, 17.129], [-0.243, 5.469, 17.181], [-3.721, 7.024, 17.247], [3.985, 8.71, 17.392], [-6.188, 13.245, 17.577], [-3.528, 12.318, 17.63], [-0.899, 11.027, 17.654], [-1.2, 13.807, 18.352], [-3.379, 9.563, 18.318], [-0.171, 2.704, 18.408], [1.802, 7.191, 18.546], [-2.935, 4.162, 17.762], [-0.991, 8.119, 17.749], [-6.1, 10.497, 18.53], [-3.846, 14.992, 18.546], [-4.558, 7.25, 20.044], [-2.322, 11.603, 20.191], [0.796, 4.961, 20.024], [3.089, 9.37, 20.13], [-1.869, 6.13, 19.74], [0.411, 10.427, 20.09], [-5.104, 12.742, 20.22], [-7.298, 8.371, 20.244], [-1.724, 3.426, 20.682], [0.704, 7.711, 21.046], [-4.677, 9.968, 20.96], [-2.601, 14.344, 21.178], [-4.324, 4.501, 20.922], [-1.941, 8.758, 20.84], [-7.641, 11.074, 21.084], [-5.341, 15.411, 21.14], [-3.092, 6.66, 22.576], [-1.048, 11.109, 22.674], [-6.567, 13.328, 22.766], [-8.585, 8.807, 22.872], [-0.498, 5.464, 22.574], [1.857, 9.852, 22.796], [-3.794, 12.14, 22.756], [-5.754, 7.808, 22.697]]}, "structure_relaxed_in_r2scan": {"lattice_angstrom": [[4.37, 8.74, 0.0], [-8.74, 8.74, 0.0], [2.716, -6.741, 39.335]], "species": ["Au", "Au", "Au", "In", "Au", "In", "In", "In", "In", "In", "In", "In", "Au", "Au", "Au", "Au", "Au", "Au", "Au", "Au", "Au", "Au", "Au", "Al", "Al", "Al", "Al", "Al", "Al", "Sb", "Sb", "Sb", "Sb", "Sb", "Sb", "Al", "Al", "Al", "Al", "Al", "Al", "Sb", "Sb", "Sb", "Sb", "Sb", "Sb", "Al", "Al", "Al", "Al", "Al", "Al", "Sb", "Sb", "Sb", "Sb", "Sb", "Sb", "Al", "Al", "Al", "Al", "Al", "Al", "Sb", "Sb", "Sb", "Sb", "Sb", "Sb", "Al", "Al", "Al", "Al", "Al", "Al", "Sb", "Sb", "Sb", "Sb", "Sb", "Sb", "Al", "Al", "Al", "Al", "Al", "Al", "Sb", "Sb", "Sb", "Sb", "Sb", "Sb", "Al", "Al", "Al", "Al", "Al", "Al", "Sb", "Sb", "Sb", "Sb", "Sb", "Sb", "Al", "Al", "Al", "Al", "Al", "Al", "Sb", "Sb", "Sb", "Sb", "Sb", "Sb", "Au", "Al", "Au", "Al", "Al", "Au", "Au", "Au", "Au", "Au", "In", "Al", "In", "Au", "Al", "In", "Au", "Au", "Al", "Al", "Au", "Au", "Au", "Au", "In", "Au", "Au", "Au", "Au", "Au", "Au", "In", "In", "In", "In", "Au", "Au", "Au", "Au", "Au", "Au", "Au", "Au", "In", "In", "In", "In", "Au", "Au", "Au", "Au", "Au", "Au", "Au", "Au", "Au", "Au", "Au", "Au", "Au", "Au", "Au", "Au"], "cartesian_positions_angstrom": [[-0.148, 8.548, -15.905], [-5.586, 10.625, -15.993], [-3.292, 14.998, -15.822], [2.664, 7.368, -15.832], [-2.223, 4.094, -15.679], [-3.024, 9.441, -15.608], [0.522, 3.081, -15.792], [-4.98, 5.21, -15.511], [-6.788, 8.713, -14.158], [-4.426, 12.9, -14.188], [0.868, 10.683, -14.149], [-0.99, 6.209, -14.148], [-1.787, 11.459, -13.944], [3.522, 9.354, -13.976], [1.703, 5.314, -13.855], [-4.3, 15.479, -13.192], [1.0, 8.04, -13.267], [-1.866, 8.649, -13.09], [-4.588, 10.403, -13.108], [0.461, 2.981, -12.956], [-0.748, 13.701, -12.756], [-2.326, 4.138, -12.851], [-4.595, 7.646, -12.799], [-1.545, 1.906, -11.836], [-2.64, 6.532, -11.706], [-2.365, 15.414, -11.658], [2.479, 6.524, -11.683], [-2.633, 10.922, -11.618], [-6.394, 10.961, -11.518], [-2.238, 13.122, -10.097], [2.217, 8.72, -10.082], [-2.18, 4.338, -10.075], [-2.176, 8.712, -10.042], [-6.483, 13.17, -10.014], [-6.607, 8.767, -9.97], [-0.046, 13.07, -8.556], [0.049, 4.414, -8.537], [0.028, 8.763, -8.522], [-4.391, 8.727, -8.494], [-4.357, 13.142, -8.43], [4.346, 8.76, -8.439], [-0.011, 2.236, -6.958], [0.004, 6.578, -6.97], [-0.002, 10.928, -6.961], [-4.367, 6.521, -6.978], [-4.361, 10.916, -6.948], [-4.367, 15.32, -6.911], [-6.555, 6.555, -5.408], [-6.555, 10.925, -5.408], [2.185, 6.555, -5.408], [-2.185, 2.185, -5.408], [-2.185, 6.555, -5.408], [-2.185, 10.925, -5.408], [-6.555, 8.74, -3.863], [2.185, 4.37, -3.863], [2.185, 8.74, -3.863], [-2.185, 4.37, -3.863], [-2.185, 8.74, -3.863], [-2.185, 13.11, -3.863], [-4.37, 4.37, -2.318], [-4.37, 8.74, -2.318], [-4.37, 13.11, -2.318], [0.0, 0.0, -2.318], [0.0, 4.37, -2.318], [0.0, 8.74, -2.318], [-4.37, 6.555, -0.772], [-4.37, 10.925, -0.772], [-4.37, 15.295, -0.772], [0.0, 2.185, -0.772], [0.0, 6.555, -0.772], [0.0, 10.925, -0.772], [-2.185, 2.185, 0.772], [-2.185, 6.555, 0.772], [-2.185, 10.925, 0.772], [-6.555, 6.555, 0.772], [-6.555, 10.925, 0.772], [2.185, 6.555, 0.772], [-2.185, 4.37, 2.318], [-2.185, 8.74, 2.318], [-2.185, 13.11, 2.318], [-6.555, 8.74, 2.318], [2.185, 4.37, 2.318], [2.185, 8.74, 2.318], [0.0, 0.0, 3.863], [0.0, 4.37, 3.863], [0.0, 8.74, 3.863], [-4.37, 4.37, 3.863], [-4.37, 8.74, 3.863], [-4.37, 13.11, 3.863], [0.0, 2.185, 5.408], [0.0, 6.555, 5.408], [0.0, 10.925, 5.408], [-4.37, 6.555, 5.408], [-4.37, 10.925, 5.408], [-4.37, 15.295, 5.408], [-6.566, 6.556, 6.946], [-6.568, 10.9, 6.954], [2.191, 6.565, 6.953], [-2.17, 2.177, 6.966], [-2.191, 6.566, 6.958], [-2.176, 10.893, 6.946], [-6.632, 8.716, 8.515], [-2.105, 13.092, 8.457], [-2.196, 8.735, 8.53], [2.197, 8.733, 8.525], [-6.547, 13.104, 8.476], [-2.145, 4.377, 8.495], [-4.311, 12.899, 9.905], [-4.438, 8.726, 10.014], [0.023, 8.724, 10.065], [0.038, 4.509, 10.051], [-4.313, 4.345, 10.059], [4.329, 8.758, 10.148], [-0.317, 2.4, 11.672], [-0.186, 10.921, 11.626], [-4.563, 10.849, 11.601], [-4.173, 6.545, 11.608], [-4.336, 14.952, 11.611], [0.05, 6.645, 11.723], [-8.269, 8.707, 12.752], [-6.439, 6.638, 13.027], [2.148, 7.853, 13.104], [-2.418, 10.277, 13.125], [-6.754, 11.235, 13.254], [-2.1, 7.639, 13.206], [2.384, 5.05, 13.264], [1.851, 10.82, 13.42], [-4.275, 4.509, 13.713], [-6.072, 8.782, 14.312], [0.005, 8.572, 14.743], [3.486, 9.261, 14.874], [-2.129, 5.64, 15.18], [-1.934, 11.804, 15.077], [-3.696, 8.324, 14.99], [-4.281, 13.735, 15.246], [-4.428, 10.767, 15.336], [-1.65, 14.692, 15.43], [1.116, 4.481, 15.304], [0.598, 11.61, 15.608], [2.322, 6.843, 15.833], [-1.16, 2.994, 15.724], [-7.25, 10.781, 15.88], [1.245, 9.445, 17.105], [-6.512, 8.1, 17.102], [-0.22, 5.469, 17.276], [-3.813, 7.056, 17.182], [3.927, 8.756, 17.305], [-6.162, 13.228, 17.545], [-3.491, 12.302, 17.655], [-0.859, 11.098, 17.716], [-1.217, 13.871, 18.366], [-3.37, 9.584, 18.333], [-0.115, 2.668, 18.397], [1.956, 7.11, 18.65], [-2.885, 4.219, 17.798], [-1.188, 8.099, 17.423], [-6.085, 10.506, 18.505], [-3.873, 15.03, 18.503], [-4.514, 7.33, 20.039], [-2.255, 11.575, 20.221], [0.823, 4.89, 20.022], [3.123, 9.372, 20.136], [-1.803, 6.182, 19.737], [0.433, 10.364, 20.142], [-5.067, 12.802, 20.197], [-7.286, 8.388, 20.251], [-1.742, 3.434, 20.565], [0.645, 7.635, 21.039], [-4.689, 10.034, 20.951], [-2.542, 14.387, 21.056], [-4.272, 4.525, 20.819], [-1.946, 8.764, 20.788], [-7.737, 11.047, 21.13], [-5.324, 15.444, 21.17], [-3.089, 6.662, 22.583], [-0.995, 11.078, 22.719], [-6.578, 13.311, 22.705], [-8.64, 8.819, 22.884], [-0.526, 5.404, 22.581], [1.809, 9.831, 22.78], [-3.735, 12.158, 22.683], [-5.738, 7.806, 22.676]]}}], "notes_on_the_results": {"notes": ["in all of its cells the two crystals have mixed, so the interface isn't abrupt: the barrier there is that of the mixed layer found, and not of the contact's own crystal and face, and the interface energy includes the heat of that reaction, as far as this thin cell and short search let it go", "the search could add or remove atoms at the chemical potentials given, as if from a reservoir, and the interface energy includes what that gained; had the two crystals been their only source, with pure elements left over, the same cells would give 0.39 J/m², or less if those elements reacted in turn"]}, "run_times": ["structure search with the learned potential PET-MAD, 4 runs (169 to 182 atoms): 612 to 1,199 s each on 16 vCPUs (AMD EPYC, Intel Xeon).", "r²SCAN relaxation in our DFT code, 3 runs (169 to 170 atoms): 256 to 633 s each on 16 vCPUs (AMD EPYC).", "r²SCAN single point in our DFT code (169 atoms): 208 s on 60 vCPUs (AMD EPYC).", "r²SCAN single point in our DFT code, 3 runs (169 to 182 atoms): 116 to 318 s each on 60 vCPUs (AMD EPYC, Intel Xeon).", "r²SCAN relaxation in our DFT code (182 atoms): 418 s on 60 vCPUs (Intel Xeon)."]}